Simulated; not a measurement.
{"formula": "Mn11Fe(PO4)12", "space_group": "Pm", "property": "band gap and magnetic moments under pressure", "method": {"name": "r²SCAN+U (U = 1.7 eV on Mn and 2.5 eV on Fe), from cells of slightly less and more volume with the shape and atoms relaxed, at 0 K", "program": "dft", "known_error": "In our tests of r²SCAN on nine mostly stiff crystals without moments, the gap's dE/d ln V was on average 1.0 eV from the measured one and its dE/dP 7 meV per GPa, though a soft crystal's error per GPa can be many times that, and those tests say nothing of a magnet's slopes."}, "notes": ["The remaining notes are on the crystal's structure and ground state.", "In our tests on oxides, the gap in r²SCAN with a U missed measured ones by 0.5 eV on average, and was about as often too wide as too narrow.", "r²SCAN+U can choose the wrong magnetic order, or give one to a crystal that really has none."], "caution": "Some of these results are doubtful; see the notes after them.", "structure": {"cell": {"a": 4.809, "b": 17.786, "c": 9.69, "beta": 90.12}, "sites": [["Mn", "1a", 0, 0, 0], ["Mn", "1a", 0.3321, 0, 0.4999], ["Mn", "1b", 0.5018, 0.5, 0.9286], ["Mn", "2c", 0.0023, 0.334, 0.9997], ["Mn", "2c", 0.3383, 0.3335, 0.4986], ["Mn", "2c", 0.5002, 0.1669, 0.9267], ["Mn", "2c", 0.8325, 0.1671, 0.4259], ["Fe", "1b", 0.8622, 0.5, 0.4373], ["P", "1a", 0.5173, 0, 0.8111], ["P", "1a", 0.8147, 0, 0.3107], ["P", "1b", 0.0254, 0.5, 0.1161], ["P", "1b", 0.316, 0.5, 0.6218], ["P", "2c", 0.0183, 0.167, 0.1156], ["P", "2c", 0.316, 0.1672, 0.6152], ["P", "2c", 0.5195, 0.3334, 0.8109], ["P", "2c", 0.817, 0.3349, 0.3113], ["O", "1a", 0.129, 0, 0.3358], ["O", "1a", 0.2033, 0, 0.8362], ["O", "1a", 0.565, 0, 0.6552], ["O", "1a", 0.7665, 0, 0.1548], ["O", "1b", 0.0761, 0.5, 0.2706], ["O", "1b", 0.2571, 0.5, 0.7764], ["O", "1b", 0.6257, 0.5, 0.5976], ["O", "1b", 0.7111, 0.5, 0.0903], ["O", "2c", 0.0667, 0.1671, 0.2716], ["O", "2c", 0.1319, 0.3344, 0.336], ["O", "2c", 0.1645, 0.0993, 0.0462], ["O", "2c", 0.165, 0.2344, 0.0461], ["O", "2c", 0.1705, 0.4324, 0.0454], ["O", "2c", 0.1648, 0.4332, 0.5486], ["O", "2c", 0.1689, 0.0997, 0.5452], ["O", "2c", 0.1698, 0.235, 0.5459], ["O", "2c", 0.2054, 0.3333, 0.8357], ["O", "2c", 0.268, 0.1668, 0.771], ["O", "2c", 0.5677, 0.3337, 0.6549], ["O", "2c", 0.6299, 0.1672, 0.5899], ["O", "2c", 0.6668, 0.4009, 0.8802], ["O", "2c", 0.6644, 0.0676, 0.8807], ["O", "2c", 0.666, 0.2657, 0.8802], ["O", "2c", 0.6685, 0.0676, 0.3803], ["O", "2c", 0.6709, 0.267, 0.3805], ["O", "2c", 0.704, 0.167, 0.0907], ["O", "2c", 0.6728, 0.4025, 0.3823], ["O", "2c", 0.7694, 0.3349, 0.1553]], "relaxed_in": "r²SCAN+U (U = 1.7 eV on Mn and 2.5 eV on Fe)", "starting_structure": "a calculated one from the Materials Project"}, "values": {"gap_slope_with_pressure_meV_per_GPa": -16.5, "gap_slope_with_log_volume_eV": 0.84, "least_direct_gap_slope_with_log_volume_eV": null, "log_moment_slope_with_log_volume": 0.17, "hydrostatic_bulk_modulus_GPa": 50.5}, "ground_state": {"method": "r²SCAN+U", "program": "dft", "energy_above_hull_meV_per_atom": 15, "band_gap_eV": 1.46, "magnetic_order": "ferrimagnetic", "kind_of_order_is_decided_in_this_method": false}, "notes_on_the_results": {"notes": ["With 2% less and more volume (steps of 0.02 in ln V), and the shape and atoms relaxed, in the same magnetic order, the pressure changes by +1.09 and −0.93 GPa, which is a bulk modulus of 50.5 GPa. Each 1% of volume changes a by 0.40%, b by 0.28% and c by 0.31%, and the angles too.", "The r²SCAN+U gap changes by −15 meV when squeezed and by +18 meV when stretched, so dE/d ln V is 0.84 eV and dE/dP is −16.5 meV per GPa.", "The least direct gap is given no slope, since the cell folds the bands of a smaller one.", "The integral of the spin density's size, which is 0.70 μB per atom, changes by −0.32% when squeezed and by +0.35% when stretched, so d ln m/d ln V is 0.17. The net moment doesn't change.", "A slope of under 1 eV in the volume is within the method's error, so even its sign is unsure.", "The remaining notes are on the crystal's structure and ground state.", "The magnetic order is undecided, since the lowest states are too close to rank with confidence."]}, "run_times": {"this_property": ["r²SCAN+U relaxation in a fixed cell, 7 runs (72 atoms, 56 k-points, spin-polarised): from 3.8 min (2 steps) to 14 min (6 steps) on 16 vCPUs (Intel Xeon), summing to 62 min.", "r²SCAN+U single point with band energies, 3 runs (72 atoms, 56 k-points, spin-polarised): from 3.6 min to 4.9 min (both of those: bands at 44 k-points) on 16 vCPUs (Intel Xeon), summing to 13 min.", "Together these used 20 vCPU-hours."]}}